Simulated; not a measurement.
{"formula": "Ag2MnF8", "space_group": "C2/m", "property": "altermagnetism and spin splitting", "method": {"name": "r²SCAN+U (U = 1.7 eV on Mn)", "program": "dft", "known_error": "Its classing of a given order agreed with a second analysis for all 137 antiferromagnets in our tests, so it is as sure as the calculated order and structure."}, "notes": ["The remaining notes are on the crystal's structure and ground state.", "r²SCAN+U can choose the wrong magnetic order, or give one to a crystal that really has none."], "caution": "The crystal's structure or ground state is in some doubt; see the notes after the results.", "structure": {"cell": {"a": 8.875, "b": 7.045, "c": 4.638, "beta": 94.54}, "sites": [["Ag", "4i", 0.359, 0, 0.7399], ["Mn", "2a", 0, 0, 0], ["F", "4i", 0.1242, 0, 0.7036], ["F", "4i", 0.412, 0, 0.2536], ["F", "8j", 0.1194, 0.1798, 0.1784]], "relaxed_in": "r²SCAN+U (U = 1.7 eV on Mn)", "starting_structure": "a calculated one from the Alexandria database"}, "values": {"is_altermagnet": false, "largest_spin_moment_within_a_sphere_μB": 2.51}, "ground_state": {"method": "r²SCAN+U", "program": "dft", "energy_above_hull_meV_per_atom": 39, "magnetic_order": "antiferromagnetic"}, "notes_on_the_results": {"notes": ["In the calculated order, spins are parallel out to 3.34 Å, and opposed in all of the Ag–Ag pairs at 3.48 Å and in all of the Ag–Mn pairs at 3.50 Å. The real crystal's pattern can be another.", "It isn't an altermagnet, since a translation takes one spin's atoms to the other's, which makes the two spins' bands the same at every k-point. None of the orders that were searched is one.", "The remaining notes are on the crystal's structure and ground state.", "The crystal has moments on Ag, which has no U, and in our tests on such compounds the gap in r²SCAN+U was typically a third of HSE06's."]}}